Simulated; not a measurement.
{"material": "amorphous SiO₂/largely crystalline HfO₂ with an oxide layer of 50% C and 50% Ca", "family": "dipole layers between amorphous silica and largely crystalline hafnia", "design": {"dopant": "C", "codopant": "Ca", "share": 50}, "added_cations_1e14_per_cm2": {"C": 3.63, "Ca": 3.63}, "method": "Learned potentials made this structure. NEP89 quenched the two films, and PET-MAD relaxed them, and then, with every mass set to 25 u, melted the middle of the stack at 5000 K, held it at 3200 K for 4.5 ps, cooled it to 1400 K in 9 ps and then to 100 K, and relaxed it. r²SCAN at 500 eV (PAW, Γ point, dipole correction) then relaxed it for up to 12 steps, towards 0.12 eV/Å. Atoms tagged 0 stayed where the potentials put them, and those tagged 2 moved as one body. The undoped stacks' and crystalline oxides' values were calculated beforehand in the DFT code, with the same PAW files. A threshold shift is the vacuum step of a blank, which is the same stack with a layer of HfO₂, less this stack's. In trials with C alone, no chain of bonds joined the silica to the hafnia in 12 of 16 cells. The shift of such a cell is that of two separate faces with the oxide between them, and not of a bonded gate stack. About half of the carbon was free CO₂.", "check_against_measurements": "This method missed its check: for six elements, differences between mean shifts were 0.32 V off, where 0.25 was allowed and predicting no change gives 0.44. That supports a large change's direction, and not its size. The other quantities are unchecked. No measured shift was compared for C. No measured shift was compared for Ca.", "limits": "There is no silicon channel, gate metal or fixed charge, and the layer was put at the interface by hand. The potentials have no explicit long-range electrostatics. PET-MAD's energies favour large dipoles more than r²SCAN's do, so it probably exaggerates differences between layers. The slab's free faces can set its gap. The melt's height is fixed by an assumed volume for each oxide, which the added thickness mostly repeats.", "note": "This is one small glass. Its step scatters from glass to glass by 0.6 to 1.2 V, depending on the layer, so only the mean of many is a prediction. A state's shares are as the DFT code divides it among the atoms, and another division would give other shares.", "zero_of_the_shifts": "The blank only adds HfO₂ to HfO₂, which should shift nothing, yet its vacuum step lies 0.26 ± 0.05 V from that of the stack with no layer, for an unknown cause. So the zero of these shifts is unsure by about that much, and those from the blank were mostly more negative than the measured ones.", "threshold_shift_of_all_cells_V": {"mean": -0.777, "standard_error": 0.092, "cells": 124, "mean_from_the_stack_with_no_layer": -0.517}, "r2SCAN": {"vacuum_step_hafnia_less_silica_eV": 0.092, "slab_gap_eV": 3.888, "highest_filled_state_shares": {"O": 0.94, "Si": 0.0, "Hf": 0.06, "C": 0.0, "Ca": 0.0}, "lowest_empty_state_shares": {"O": 0.67, "Si": 0.17, "Hf": 0.11, "C": 0.01, "Ca": 0.04}, "threshold_shift_V": -1.458, "largest_force_left_eV_per_angstrom": 0.268, "dopants": {"C": {"effective_coordination_number": 2.69, "oxygen_bond_angstrom": 1.251, "share_of_its_oxygens_on_Si": 0.0, "share_of_its_oxygens_on_Hf": 0.55}, "Ca": {"effective_coordination_number": 4.27, "oxygen_bond_angstrom": 2.318, "share_of_its_oxygens_on_Si": 0.21, "share_of_its_oxygens_on_Hf": 0.68}}, "Si_O_Si_bridges": 45, "oxygens_on_one_Si": 6, "O_O_bonds": 0}, "structure_from_the_learned_potentials": {"cell_angstrom": [10.5, 10.5, 30.0], "elements": "O O O O O Si Si O Si Si Si Si O O O O O O Si O O O Si O Si Si O Si Si O O O O O O Si O O O O Si O O O O Si Si Si O O O Si Si Si O O O O O O O Si O O O Si O O Si Si O O Hf O O O Hf Hf O O O O Hf O O Hf O O Hf O Hf O O O Hf O O O O O Hf Hf O O O O O O O Hf O O O O O O O Hf Hf Hf Hf O O O O O Hf O O Hf Hf O O Hf Hf O O Hf Hf O Hf Hf O O C O C O Ca C Ca O O O O O O O O O Ca C Ca O", "tags": "00011101110100101100001110110011101000110001010010101100001001111000111112211211212111211122221112222112222221121112112221112222221211211211122111111111111111111111", "positions_angstrom": [[0.65, 7.372, 8.885], [7.923, 1.244, 9.114], [8.606, 9.774, 6.101], [2.756, 1.98, 13.909], [3.341, 9.466, 10.496], [8.212, 6.561, 10.126], [7.054, 9.508, 6.543], [6.006, 5.89, 13.42], [8.014, 2.824, 9.49], [5.027, 5.499, 14.63], [3.577, 5.791, 7.476], [3.98, 8.971, 11.925], [9.646, 9.429, 8.408], [1.666, 3.479, 5.549], [9.043, 7.948, 10.444], [0.365, 2.667, 7.647], [1.837, 0.077, 15.514], [1.272, 4.141, 10.53], [6.63, 6.561, 7.279], [2.725, 1.775, 7.17], [2.504, 6.864, 6.876], [7.392, 6.573, 8.723], [3.421, 1.265, 12.684], [3.982, 10.223, 12.987], [5.175, 2.447, 10.642], [6.426, 0.661, 8.851], [5.452, 0.889, 10.13], [10.196, 4.212, 10.982], [10.016, 9.482, 6.84], [9.395, 3.806, 5.776], [9.322, 2.958, 10.44], [9.399, 5.46, 10.302], [5.36, 8.16, 12.007], [0.58, 0.2, 6.657], [4.684, 2.165, 12.161], [1.262, 1.297, 7.66], [8.175, 3.65, 8.089], [7.003, 2.709, 5.85], [3.916, 3.336, 10.046], [3.312, 5.449, 11.562], [0.353, 3.848, 6.5], [1.536, 0.612, 9.088], [5.041, 6.431, 7.567], [7.691, 7.952, 13.368], [3.737, 4.37, 6.73], [2.784, 6.375, 12.774], [5.783, 1.675, 6.159], [3.136, 2.977, 6.165], [6.6, 3.206, 10.291], [4.432, 2.27, 5.432], [1.088, 8.611, 14.835], [7.929, 3.869, 6.502], [2.841, 4.559, 10.258], [1.968, 10.381, 10.45], [6.676, 9.743, 8.116], [6.801, 7.912, 6.374], [5.627, 1.62, 7.793], [6.175, 0.134, 5.717], [4.648, 3.99, 15.03], [0.434, 5.36, 7.117], [0.163, 8.031, 6.424], [10.286, 8.554, 9.603], [0.684, 9.367, 10.705], [7.104, 6.391, 11.246], [3.623, 6.278, 14.172], [0.928, 6.899, 7.33], [2.892, 5.455, 8.907], [7.207, 5.324, 6.392], [6.585, 7.172, 12.572], [0.308, 5.004, 13.875], [2.238, 1.028, 11.553], [1.22, 6.102, 13.041], [0.653, 6.033, 16.655], [1.432, 0.074, 22.555], [10.176, 8.179, 24.566], [6.761, 3.925, 20.245], [1.068, 4.801, 20.455], [3.179, 1.49, 23.039], [10.044, 7.496, 17.186], [10.174, 1.359, 20.978], [6.68, 0.12, 24.51], [2.987, 4.002, 20.612], [10.177, 6.739, 23.042], [2.52, 6.929, 16.774], [4.723, 9.82, 16.559], [8.185, 5.39, 20.475], [4.927, 7.853, 22.752], [4.495, 5.668, 18.52], [8.679, 0.344, 20.412], [2.097, 0.286, 18.691], [4.928, 9.326, 24.14], [8.439, 5.325, 22.556], [3.178, 0.121, 24.512], [8.425, 7.851, 22.754], [1.876, 2.296, 15.659], [0.274, 1.99, 16.73], [8.338, 6.44, 18.822], [6.674, 8.179, 24.568], [4.928, 2.604, 22.748], [6.68, 5.369, 24.511], [4.928, 4.076, 24.139], [9.952, 2.881, 18.238], [5.623, 5.992, 16.07], [10.181, 5.37, 24.516], [3.178, 5.371, 24.513], [3.179, 8.181, 24.566], [8.439, 0.073, 22.556], [1.43, 5.323, 22.556], [10.18, 0.119, 24.513], [4.836, 4.177, 17.067], [8.457, 8.943, 19.957], [8.429, 2.602, 22.753], [3.398, 6.634, 20.718], [10.15, 6.545, 20.847], [4.388, 8.836, 18.537], [1.428, 7.852, 22.755], [5.29, 0.383, 18.454], [9.828, 7.806, 19.184], [3.177, 6.741, 23.041], [6.676, 6.74, 23.042], [1.429, 9.326, 24.141], [1.19, 4.175, 14.964], [1.191, 3.121, 19.162], [9.844, 4.595, 17.256], [4.933, 0.077, 22.555], [10.18, 2.929, 24.563], [8.429, 9.325, 24.141], [6.677, 2.93, 24.565], [1.431, 2.602, 22.752], [1.431, 4.075, 24.14], [4.824, 5.002, 20.472], [3.181, 2.93, 24.565], [1.328, 5.95, 18.803], [2.934, 2.228, 19.355], [6.678, 1.492, 23.04], [9.685, 4.063, 20.096], [8.402, 1.616, 18.721], [8.432, 4.075, 24.14], [3.074, 7.123, 18.727], [6.674, 3.57, 17.4], [6.534, 2.304, 19.087], [10.18, 1.488, 23.039], [4.93, 5.326, 22.554], [3.415, 1.204, 20.892], [4.805, 9.86, 17.788], [4.699, 3.157, 19.027], [1.247, 9.892, 18.91], [10.446, 10.422, 14.271], [9.818, 8.234, 13.412], [7.975, 1.772, 13.655], [3.28, 8.553, 15.29], [2.826, 7.969, 12.503], [1.603, 8.644, 19.191], [10.1, 4.21, 12.63], [9.932, 5.997, 14.826], [10.478, 10.026, 18.858], [6.453, 6.389, 20.95], [7.787, 1.171, 12.68], [8.148, 2.377, 14.63], [3.174, 2.81, 17.068], [7.915, 5.735, 16.702], [0.913, 9.91, 14.876], [4.887, 9.936, 20.558], [6.755, 1.1, 20.763]]}, "structure_after_r2SCAN": {"cell_angstrom": [10.5, 10.5, 30.0], "elements": "O O O O O Si Si O Si Si Si Si O O O O O O Si O O O Si O Si Si O Si Si O O O O O O Si O O O O Si O O O O Si Si Si O O O Si Si Si O O O O O O O Si O O O Si O O Si Si O O Hf O O O Hf Hf O O O O Hf O O Hf O O Hf O Hf O O O Hf O O O O O Hf Hf O O O O O O O Hf O O O O O O O Hf Hf Hf Hf O O O O O Hf O O Hf Hf O O Hf Hf O O Hf Hf O Hf Hf O O C O C O Ca C Ca O O O O O O O O O Ca C Ca O", "tags": "00011101110100101100001110110011101000110001010010101100001001111000111112211211212111211122221112222112222221121112112221112222221211211211122111111111111111111111", "positions_angstrom": [[0.65, 7.372, 8.885], [7.923, 1.244, 9.114], [8.606, 9.774, 6.101], [2.715, 1.814, 13.965], [3.353, 9.52, 10.353], [8.223, 6.539, 10.118], [7.054, 9.508, 6.543], [5.763, 5.795, 13.282], [7.986, 2.821, 9.481], [4.75, 5.527, 14.507], [3.577, 5.791, 7.476], [3.94, 8.92, 11.762], [9.646, 9.429, 8.408], [1.666, 3.479, 5.549], [9.034, 7.933, 10.444], [0.365, 2.667, 7.647], [1.595, 0.035, 15.527], [1.252, 4.088, 10.455], [6.63, 6.561, 7.279], [2.725, 1.775, 7.17], [2.504, 6.864, 6.876], [7.392, 6.573, 8.723], [3.392, 1.18, 12.7], [3.972, 10.124, 12.879], [5.144, 2.415, 10.649], [6.426, 0.661, 8.851], [5.46, 0.867, 10.133], [10.179, 4.19, 10.886], [10.016, 9.482, 6.84], [9.395, 3.806, 5.776], [9.316, 2.928, 10.38], [9.414, 5.44, 10.177], [5.288, 8.052, 11.783], [0.58, 0.2, 6.657], [4.622, 2.127, 12.157], [1.262, 1.297, 7.66], [8.175, 3.65, 8.089], [7.003, 2.709, 5.85], [3.892, 3.281, 10.008], [3.28, 5.368, 11.53], [0.353, 3.848, 6.5], [1.536, 0.612, 9.088], [5.041, 6.431, 7.567], [7.381, 7.897, 13.459], [3.737, 4.37, 6.73], [2.65, 6.396, 12.606], [5.783, 1.675, 6.159], [3.136, 2.977, 6.165], [6.57, 3.184, 10.288], [4.432, 2.27, 5.432], [1.005, 8.647, 14.551], [7.929, 3.869, 6.502], [2.823, 4.506, 10.223], [1.954, 10.376, 10.435], [6.676, 9.743, 8.116], [6.801, 7.912, 6.374], [5.627, 1.62, 7.793], [6.175, 0.134, 5.717], [4.302, 4.047, 14.903], [0.434, 5.36, 7.117], [0.163, 8.031, 6.424], [10.281, 8.548, 9.607], [0.676, 9.368, 10.684], [7.178, 6.314, 11.289], [3.424, 6.406, 14.037], [0.928, 6.899, 7.33], [2.892, 5.455, 8.907], [7.207, 5.324, 6.392], [6.43, 7.082, 12.514], [0.174, 5.046, 13.71], [2.202, 0.99, 11.568], [1.1, 6.07, 12.823], [0.256, 6.022, 16.516], [0.855, 0.106, 22.379], [9.6, 8.211, 24.389], [6.244, 3.997, 20.119], [0.502, 4.847, 20.282], [2.602, 1.523, 22.862], [9.606, 7.498, 16.929], [9.612, 1.374, 20.78], [6.104, 0.153, 24.334], [2.441, 4.092, 20.418], [9.6, 6.771, 22.866], [2.12, 6.881, 16.621], [4.514, 9.951, 16.379], [7.662, 5.48, 20.292], [4.351, 7.886, 22.575], [4.032, 5.752, 18.371], [8.107, 0.373, 20.262], [1.629, 0.368, 18.503], [4.352, 9.359, 23.964], [7.863, 5.357, 22.38], [2.602, 0.154, 24.335], [7.849, 7.883, 22.578], [1.528, 2.249, 15.527], [-0.143, 2.041, 16.528], [7.87, 6.512, 18.616], [6.098, 8.212, 24.392], [4.351, 2.637, 22.572], [6.103, 5.402, 24.334], [4.352, 4.109, 23.963], [9.452, 2.885, 18.035], [5.273, 6.075, 15.942], [9.605, 5.402, 24.339], [2.602, 5.404, 24.337], [2.603, 8.213, 24.39], [7.863, 0.106, 22.38], [0.854, 5.356, 22.38], [9.604, 0.151, 24.337], [4.394, 4.258, 16.949], [8.068, 8.976, 19.782], [7.852, 2.634, 22.577], [2.883, 6.73, 20.548], [9.612, 6.583, 20.665], [3.863, 8.901, 18.24], [0.851, 7.884, 22.579], [4.748, 0.454, 18.364], [9.384, 7.834, 18.959], [2.6, 6.774, 22.864], [6.099, 6.773, 22.866], [0.852, 9.359, 23.965], [0.957, 4.166, 14.819], [0.666, 3.194, 18.971], [9.404, 4.61, 17.052], [4.357, 0.11, 22.379], [9.604, 2.962, 24.386], [7.852, 9.358, 23.964], [6.1, 2.963, 24.388], [0.855, 2.634, 22.575], [0.854, 4.108, 23.964], [4.322, 5.05, 20.317], [2.604, 2.962, 24.389], [0.806, 6.048, 18.658], [2.418, 2.33, 19.19], [6.101, 1.524, 22.864], [9.121, 4.117, 19.861], [7.87, 1.65, 18.551], [7.855, 4.108, 23.964], [2.59, 7.183, 18.589], [6.203, 3.632, 17.287], [6.03, 2.364, 18.976], [9.603, 1.521, 22.863], [4.353, 5.359, 22.378], [2.821, 1.282, 20.729], [4.392, 9.957, 17.603], [4.204, 3.242, 18.896], [0.771, 9.96, 18.655], [10.265, 10.451, 14.205], [9.496, 8.286, 13.516], [7.616, 2.94, 13.884], [3.103, 8.488, 15.317], [2.717, 7.934, 12.17], [1.139, 8.724, 19.013], [9.976, 4.197, 12.51], [9.78, 6.078, 14.584], [10.021, 10.069, 18.49], [5.908, 6.45, 20.755], [7.541, 2.125, 13.071], [7.698, 3.76, 14.705], [2.725, 2.879, 16.94], [7.534, 5.83, 16.504], [0.755, 9.912, 14.759], [4.102, 9.964, 20.398], [6.196, 1.159, 20.618]]}, "run_times": ["melt and quench of 2 cells with the learned potential PET-MAD, 64 runs (164 atoms): 2,156 to 4,932 s each on 4 vCPUs (AMD EPYC, Intel Xeon).", "r²SCAN relaxation, 125 runs (164 atoms): 141 to 1,114 s each on 16 vCPUs (AMD EPYC, Intel Xeon).", "HSE06 single point, 4 runs (164 atoms): 451 to 696 s each on 16 vCPUs (AMD EPYC)."]}